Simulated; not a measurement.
{"formula": "Y6TeS12", "space_group": "R-3", "property": "plasma frequency and Fermi velocity", "method": {"name": "r²SCAN", "program": "The DFT code and BoltzTraP2 26.3.1", "known_error": "In our tests on 28 metals, its plasma frequencies missed the measured ones by 13% in the median and were mostly too high, most of all in the magnets Fe and FeSn, at 1.7 and 2.6 times the measured."}, "notes": ["BoltzTraP2 interpolated the bands from 222 irreducible k-points. The sums over the Fermi surface are at 300 K, without spin–orbit coupling. The plasma frequency is Drude's, unscreened. All electrons are taken to have one mean free path λ, which isn't calculated. Correlations that make electrons heavier are left out."], "values": {"plasma_frequency_eV": 0.49, "rms_fermi_velocity_1e5_m_per_s": 1.27, "resistivity_times_mean_free_path_1e-16_ohm_m2": 318, "lowest_plasma_frequency_eV": 0.39, "highest_plasma_frequency_eV": 0.54, "resistivity_times_mean_free_path_along_best_axis_1e-16_ohm_m2": 284, "resistivity_times_mean_free_path_along_worst_axis_1e-16_ohm_m2": 417}, "structure": {"cell": {"a": 11.758, "c": 11.38}, "sites": [["Y", "18f", 0.0431, 0.2667, 0.6336], ["Te", "3a", 0, 0, 0], ["S", "18f", 0.0308, 0.2184, 0.3966], ["S", "18f", 0.0704, 0.2098, 0.8836]], "relaxed_in": "r²SCAN", "starting_structure": "a calculated one from the Alexandria database"}, "ground_state": {"method": "r²SCAN", "program": "dft", "energy_above_hull_meV_per_atom": 85, "magnetic_order": "none"}, "notes_on_the_results": {"notes": ["The plasma frequency is 0.54 eV in the ab plane and 0.39 along c, with a root mean square of 0.49. On their own k-mesh, these sums have 0.14 states per eV and atom at the Fermi level.", "The resistivity times λ is 284 × 10⁻¹⁶ Ω m² in the ab plane and 417 along c, with a harmonic mean of 318.", "The remaining notes are on the crystal's structure and ground state.", "The ground state's Fermi level lies about 1.6 eV below a gap of about 0.8 eV, with 2 holes between them for every 19 atoms."]}, "run_times": {"this_property": ["r²SCAN single point with band energies, 5 runs (19 atoms, 5×5×5 k-mesh): from 12 s (bands at 32 k-points) to 40 s (bands at 320 k-points) on 16 vCPUs (AMD EPYC), summing to 2.1 min.", "BoltzTraP2, band interpolation and Boltzmann transport, 3 runs (19 atoms, 6 bands): from 2 s (32 irreducible k-points) to 2 s (222 irreducible k-points) on 4 vCPUs (Intel Xeon), summing to 6 s.", "Together these used 34 vCPU-minutes."]}}